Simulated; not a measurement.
{"formula": "Ag2SbAsSe4", "space_group": "Imma", "property": "plasma frequency and Fermi velocity", "method": {"name": "r²SCAN", "program": "The DFT code and BoltzTraP2 26.3.1", "known_error": "In our tests on 28 metals, its plasma frequencies missed the measured ones by 13% in the median and were mostly too high, most of all in the magnets Fe and FeSn, at 1.7 and 2.6 times the measured."}, "notes": ["BoltzTraP2 interpolated the bands from 677 irreducible k-points. The sums over the Fermi surface are at 300 K, without spin–orbit coupling. The plasma frequency is Drude's, unscreened. All electrons are taken to have one mean free path λ, which isn't calculated. Correlations that make electrons heavier are left out.", "The remaining notes are on the crystal's structure and ground state.", "r²SCAN puts Cu's and Ag's filled d levels too high, so such a compound's gap is typically 0.6 to 1.1 eV too narrow, and can close."], "caution": "Some of these results are doubtful; see the notes after them.", "values": {"plasma_frequency_eV": 1.09, "rms_fermi_velocity_1e5_m_per_s": 3.77, "resistivity_times_mean_free_path_1e-16_ohm_m2": 169, "lowest_plasma_frequency_eV": 0.94, "highest_plasma_frequency_eV": 1.34, "resistivity_times_mean_free_path_along_best_axis_1e-16_ohm_m2": 128, "resistivity_times_mean_free_path_along_worst_axis_1e-16_ohm_m2": 201}, "structure": {"cell": {"a": 7.935, "b": 8.087, "c": 11.296}, "sites": [["Ag", "4a", 0, 0, 0], ["Ag", "4c", 0.25, 0.25, 0.25], ["Sb", "4b", 0, 0, 0.5], ["As", "4d", 0.25, 0.25, 0.75], ["Se", "8h", 0, 0.0113, 0.7529], ["Se", "8i", 0.2449, 0.25, 0.9953]], "relaxed_in": "r²SCAN", "starting_structure": "a calculated one from the Alexandria database"}, "ground_state": {"method": "r²SCAN", "program": "dft", "energy_above_hull_meV_per_atom": 61, "magnetic_order": "none"}, "notes_on_the_results": {"notes": ["The plasma frequency is 1.34 eV along c, 0.95 along a and 0.94 along b, with a root mean square of 1.09. On their own k-mesh, these sums have 0.073 states per eV and atom at the Fermi level.", "The resistivity times λ is 128 × 10⁻¹⁶ Ω m² along c, 200 along a and 201 along b, with a harmonic mean of 169.", "In this method it has few carriers, whose number rests on a slight overlap of the bands, so these figures are only rough."]}, "run_times": {"this_property": ["r²SCAN single point with band energies, 7 runs (16 atoms, 5×5×5 k-mesh): from 13 s (bands at 38 k-points) to 58 s (bands at 677 k-points) on 16 vCPUs (AMD EPYC), summing to 4.0 min.", "BoltzTraP2, band interpolation and Boltzmann transport, 4 runs (16 atoms): from 3 s (5 bands, 38 irreducible k-points) to 5 s (7 bands, 677 irreducible k-points) on 4 vCPUs (AMD EPYC), summing to 14 s.", "Together these used 65 vCPU-minutes."]}}